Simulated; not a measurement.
{"formula": "ZnInGaO4", "space_group": "R3m", "property": "point defect", "of": {"defect": "O vacancy", "site": ["O", "3a", 0, 0, 0.3553]}, "method": {"name": "HSE06 supercell at one k-point, with the atoms relaxed from where r²SCAN left them after a search in PBEsol, and corrected for its size, with r²SCAN's changes of energy in a larger supercell of 175 atoms", "program": "VASP 6.6.1, with our DFT code for the band gap and the permittivities, and pydefect 0.10.1 for the correction", "known_error": "Seven anion vacancies' levels were 0.5 eV from measured ones on average; those tests had no larger supercell and no relaxation in the hybrid."}, "notes": ["An element's sites are numbered in the order in which the structure lists them.", "The remaining notes are on the crystal's structure and ground state.", "The gap of an oxide of Zn, Cd, In or tetravalent Sn in r²SCAN is often half the real one."], "caution": "Some of these results are doubtful; see the notes after them.", "values": {"host_band_gap_eV": 3.03, "stable_charges": [2, 0], "further_charges_may_be_stable": true, "transition_levels": [{"charges": "+2/0", "above_valence_band_eV": 2.7, "below_conduction_band_eV": 0.32}]}, "structure": {"cell": {"a": 3.311, "c": 25.764}, "sites": [["Zn", "3a", 0, 0, 0], ["In", "3a", 0, 0, 0.2157], ["Ga", "3a", 0, 0, 0.4316], ["O", "3a", 0, 0, 0.0977], ["O", "3a", 0, 0, 0.3553], ["O", "3a", 0, 0, 0.5074], ["O", "3a", 0, 0, 0.9235]], "relaxed_in": "r²SCAN", "starting_structure": "a calculated one from the Materials Project"}, "ground_state": {"method": "r²SCAN", "program": "our DFT code", "energy_above_hull_meV_per_atom": 22, "magnetic_order": "none"}, "notes_on_the_results": {"notes": ["Charges from +2 to 0 were calculated, in a supercell of 63 atoms whose images lie 9.9 Å apart. There, at one mean-value k-point, away from Γ, VASP relaxed 21 defect structures with PBEsol, and then, with r²SCAN, the best at each charge that the defect held. A relaxation stops, often at its first step in the second functional, once it is predicted to gain under 4 meV more in the first or 8 meV in the second, and that gain is counted. One that runs out of steps may have up to 50 meV left. The size correction (after Kumagai and Oba) uses a static permittivity of 9.4 to 13.0 by axis. Each of three sites of O had its own search through the charges. The numbers here are for the site O2, on which the defect costs least in r²SCAN, to within 0.1 eV, in mid-gap. Of the four sites that O has, only three were calculated.", "VASP then relaxed the perfect cell and three of the defect's structures in HSE06, on the same lattice. The perfect cell's atoms moved by up to 0.02 Å, which gained 0.02 eV, and the defect's structures were given the same moves beforehand. The valence-band top is the perfect cell's highest level, moved by r²SCAN's step from its k-point to the true top. The gap of 3.03 eV is HSE06's by our DFT code on r²SCAN's structure, plus the 0.02 eV by which relaxing widened it at the cell's k-point.", "With r²SCAN, VASP also relaxed the states that are stable or nearly so in a larger supercell, of 175 atoms whose images lie 12.8 Å apart, and corrected them likewise. That changed their energies by −0.09 eV at +2, +0.03 eV at +1 and −0.01 eV at 0. HSE06 wasn't run in that cell, and its energies at those charges are given the same changes.", "As the Fermi level rises through the gap, the defect's charge goes from +2 to 0. (+2/0) lies 2.70 eV above the valence-band top and 0.32 eV below the conduction-band bottom. It takes more than one electron at once (negative U), and there the charge +1 lies 0.19 eV higher. No negative state was found to be stable in the gap.", "Counting from the valence-band top, the study from r²SCAN's energies, in HSE06's gap of 3.01 eV on r²SCAN's structure, has (+2/0) at 2.68 eV.", "At a charge of +2, its nearest Ga (at first 1.97 Å away) moves about 0.3 Å outwards, and its 3 nearest Zn (at first 2.00 Å away) move about 0.35 Å outwards. At a charge of 0, its nearest Ga (at first 1.97 Å away) moves about 0.25 Å outwards, and its 3 nearest Zn (at first 2.00 Å away) move about 0.25 Å inwards.", "The defect's own relaxation in HSE06 gained 0.02 eV at +2, 0.02 eV at +1 and 0.01 eV at 0.", "The following capture's numbers are only for information, and aren't settled, since one of its two states isn't counted as stable. At a charge of 0 the defect can capture a hole from the valence-band top, which frees 2.52 eV. The atoms then move, by 4.9 amu^½ Å in mass-weighted distance, and give 1.13 eV to phonons, so the emission peaks at 1.39 eV. Of that relaxation, 0.30 eV is the correction for the cell's size, mostly for the ions' polarisation beyond it. The motion and its forces are only those within the cell. By the forces that set off that motion, the phonons' mean energy is 38 meV, and so the Huang–Rhys factor is 30. That makes the band 0.48 eV wide at half its height in the cold, and 0.61 eV at 300 K. The two states' parabolas cross 0.43 eV up, which is the classical barrier to capture without light. Any error in HSE06's gap passes into these energies. This capture is at the level (+1/0), 2.52 eV above the valence-band top and 0.51 eV below the conduction-band bottom. That isn't among the levels above, since the state at a charge of +1 misses being stable by 0.19 eV where it comes nearest. In that state, with one unpaired electron and 31% of the atoms' spin on three Zn, its nearest Ga (at first 1.97 Å away) moves about 0.25 Å outwards, and its 3 nearest Zn (at first 2.00 Å away) move about 0.1 Å outwards.", "No run was made at a negative charge, since the search stops where PBEsol shows no level of the defect's own for more electrons, so such a state isn't ruled out.", "The levels on the other sites are only for information, and are from r²SCAN's energies in the first supercell, counted from HSE06's valence-band top. On O4 it costs 0.77 eV more in mid-gap, and has (+2/+1) at 2.18 eV; (+1/0) at 2.31 eV. On O1 it costs 1.21 eV more in mid-gap, and has (+2/+1) at 2.05 eV; (+1/0) at 2.05 eV. Another site is within 0.1 eV of the cheapest somewhere in the gap, and its donor and deepest levels may differ from the reported site's by over 0.25 eV, so the real crystal may have both sites' levels.", "HSE06 often makes so wide a gap too narrow, by a few tenths of an eV or, in the widest, by over 2 eV, so levels may lie further from one edge or both than is given, and one just inside the true gap may be missed."]}, "run_times": {"this_property": ["Our DFT code, r²SCAN single point (7 atoms, 121 k-points): 4 s on 4 vCPUs (AMD EPYC).", "Our DFT code, HSE06 single point with band energies (7 atoms, 121 k-points, bands at 3 k-points): 31 s on 16 vCPUs (AMD EPYC).", "Our DFT code, r²SCAN single point with band energies (7 atoms, 432 k-points, bands at 4 k-points): 5 s on 4 vCPUs (AMD EPYC).", "Our DFT code, r²SCAN DFPT Γ-point phonons, permittivity and Born charges with their ground state (7 atoms, 256 k-points, 256-point k-mesh for the density and further k-points of its own for the field's response): 15 s on 16 vCPUs (AMD EPYC).", "pydefect, finite-size charge corrections, 24 runs: 2 to 3 s each on 4 vCPUs, summing to 51 s.", "Its runs, timed or not, include those on the perfect crystal, and the semilocal search for the defect's structures."]}}